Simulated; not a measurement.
{"formula": "KTi2Br7", "space_group": "P2_1/m", "property": "orbital make-up of the electronic states", "method": {"name": "r²SCAN+U+rVV10 (U = 1.4 eV on Ti), with Löwdin's projections of the states", "program": "our DFT code", "known_error": "In our tests on eleven compounds of Cr to Ni, VASP's U, which acts on other orbitals than our DFT code's, gave the d states 1 to 9 points more of the valence edge, in one made the lowest empty state another band's, and moved the d states' centre up by up to 0.4 eV and the anion's p down by up to 0.6 in the five where those were compared, while another choice of orbitals often changes a share by 10 to 60% of itself."}, "notes": ["Our DFT code projects the states on free atoms' orbitals, made orthogonal by Löwdin's method, and our own script averages over energy, so counts and shares are approximate.", "A shell's centre is the mean energy of the middle 80% of its filled states, over all its element's atoms, and its marks are the means around their 10% and 90% points. Its count includes its share of the bonds, so a formally empty shell has one too.", "Energies are from the valence-band top, and states are counted down to −17 eV. A shell may have gaps between its marks, so its centre is a mean and needn't be a level. Weight in a distant band can pull a mark far out, and the centre too.", "The U lowers the filled states of the shell that it acts on and raises the empty ones, so these figures depend on its size.", "The shares of the highest filled and the lowest empty state are means over any states that are degenerate with them. Those within 0.3 eV can differ, since a flatter band nearby can outweigh that state.", "The rest of the states lies in shells that aren't named, such as most elements' outer s, or in no orbital, as between the atoms. Most metals' empty p shells aren't projected on, so their neighbours' counts and shares take in part of that weight.", "These states are calculated without spin–orbit coupling, which would split Br 4p.", "The remaining notes are on the crystal's structure and ground state.", "In our tests on five chlorides and bromides, the gap in r²SCAN with a U was up to 1.5 eV too narrow.", "r²SCAN+U+rVV10 can choose the wrong magnetic order, or give one to a crystal that really has none.", "A U can give moments to a compound with one d electron that really has none, as it does the metal SrVO₃, and VO₂, whose ions really pair."], "caution": "The crystal's structure or ground state is in some doubt; see the notes after the results.", "structure": {"cell": {"a": 6.589, "b": 12.131, "c": 7.434, "beta": 91.22}, "sites": [["K", "2e", 0.0932, 0.25, 0.3686], ["Ti", "4f", 0.4003, 0.1097, 0.8542], ["Br", "2e", 0.0928, 0.25, 0.8682], ["Br", "2e", 0.551, 0.25, 0.62], ["Br", "2e", 0.56, 0.25, 0.0946], ["Br", "4f", 0.2381, -0.0046, 0.6249], ["Br", "4f", 0.2614, 0.4997, 0.1246]], "relaxed_in": "r²SCAN+U+rVV10 (U = 1.4 eV on Ti)", "starting_structure": "a guess, made by putting other elements into a known structure and scaling its cell"}, "values": {"filled_shells": {"K 3p": {"electrons_per_atom": 6.0, "centre_eV": -13.28, "lower_mark_eV": -13.3, "upper_mark_eV": -13.3}, "Ti 3d": {"electrons_per_atom": 2.5, "centre_eV": -1.93, "lower_mark_eV": null, "upper_mark_eV": 0.0}, "Br 4p": {"electrons_per_atom": 5.4, "centre_eV": -2.41, "lower_mark_eV": -3.9, "upper_mark_eV": -1.1}}, "shares_within_0.3_eV_of_the_valence_band_top_percent": {"Ti 3d": 78, "Br 4p": 20, "the rest": 1}, "shares_within_0.3_eV_of_the_conduction_band_bottom_percent": {"Ti 3d": 86, "Br 4p": 12, "the rest": 2}, "shares_of_the_highest_filled_state_percent": {"Ti 3d": 71, "Br 4p": 27, "the rest": 1}, "shares_of_the_lowest_empty_state_percent": {"Ti 3d": 83, "Br 4p": 12, "the rest": 4}}, "ground_state": {"method": "r²SCAN+U+rVV10", "program": "our DFT code", "energy_above_hull_meV_per_atom": 6, "magnetic_order": "antiferromagnetic"}, "notes_on_the_results": {"notes": ["Part of Ti 3d lies far down, among the s bands, which pull its lower mark down to −5.7 eV, so that isn't given as a value.", "The highest energy at which K 3p holds most of the states is −13.26 eV, and the next band begins 8.65 eV above that.", "The remaining notes are on the crystal's structure and ground state.", "The electrons with a U may settle in several states, and this is the lowest that a search found in this cell."]}, "run_times": {"this_property": ["Our DFT code, r²SCAN+U+rVV10 single point with density of states (20 atoms, 48 k-points, 360-point k-mesh for the density of states, spin-polarised): 7.4 min on 16 vCPUs (Intel Xeon)."]}}